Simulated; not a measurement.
{"formula": "Y2Ir3Al", "space_group": "R-3m", "property": "surface energy and work function", "of": {"face": "(1 0 -1 1)", "termination": "half a plane of Ir, with Y at 0.57 Å beneath it as cut"}, "method": {"name": "r²SCAN on a slab", "program": "dft", "known_error": "In our r²SCAN tests, work functions were 0.2 eV too low on average and up to 0.7 (37 faces of 16 crystals), and five elements' mean surface energies within 21% of measurement; compounds' are untested."}, "notes": ["The surface stress is rough: in our test on one face of a metal, it went from 0.8 to 1.9 N/m with the mesh and the thickness.", "The cut leaves half of one plane on each side, and a face that ends in a whole plane can have very different values.", "The cut breaks 29.3 Y–Ir (2.94 to 3.17 Å), 12.6 Y–Y (3.04 to 3.35 Å), 8.4 Ir–Ir (2.79 Å), 8.4 Y–Al (3.25 Å) and 4.2 Ir–Al (2.56 Å) bonds per nm², for the two new faces together.", "The slab is bare and stoichiometric. A learned potential (PET-OMat) chose its cut and starting positions, from which r²SCAN relaxed it. A reconstruction may have been missed, and no other thickness was tried.", "The values leave out spin–orbit coupling."], "values": {"surface_energy_J_per_m2": 1.9, "work_function_eV": 3.13, "tensile_surface_stress_averaged_over_directions_N_per_m": 2.7, "outer_atoms_move_out_from_slab_middle_A": {"Ir": -0.18}}, "structure": {"cell": {"a": 5.572, "c": 11.931}, "sites": [["Y", "6c", 0, 0, 0.3726], ["Ir", "9d", 0.5, 0, 0.5], ["Al", "3a", 0, 0, 0]], "relaxed_in": "r²SCAN", "starting_structure": "a calculated one from the Alexandria database", "slab": {"atoms": 48, "thickness_A": 17.9, "surface_cell": {"a": 5.12, "b": 9.39, "gamma": 95.8}}}, "ground_state": {"method": "r²SCAN", "program": "dft", "energy_above_hull_meV_per_atom": 0, "magnetic_order": "none"}, "notes_on_the_results": {"notes": ["Another cut of this face gives 1.95 J/m², as the mean of its two sides.", "Another cut of this face gives 1.9 J/m², as the mean of its two sides."]}, "run_times": {"this_property": ["The learned potential PET-OMat, first guess at the structure, which DFT may not use (6 atoms): 20 s on 4 vCPUs (Intel Xeon).", "The learned potential PET-OMat, screening and relaxations of candidate slabs, 3 runs (at most 112 atoms): from 28 s (1 face) to 2.0 min (12 faces) on 16 vCPUs, summing to 3.3 min.", "r²SCAN relaxation in a fixed cell, 7 runs (cell with vacuum): from 11 s (24 atoms, 49 k-points, 4 steps) to 2.5 min (24 atoms, 56 k-points, 8 steps) on 16 vCPUs, summing to 8.2 min.", "r²SCAN single point, 10 runs: from 25 s (24 atoms, 121 k-points, cell with vacuum) to 5.8 min (48 atoms, 66 k-points, cell with vacuum) on 16 vCPUs, summing to 13 min.", "r²SCAN single point, 3 runs (6 atoms): from 80 s (1,700 k-points) to 4.3 min (1,980 k-points) on 4 vCPUs (Intel Xeon), summing to 7.0 min.", "Together these used 7.1 vCPU-hours.", "These runs were for 7 cuts of its faces together."]}}